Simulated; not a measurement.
{"formula": "BiTeO4", "space_group": "Cc", "property": "electronic permittivity and Born charges", "method": {"name": "HSE06 perturbation theory, with the ions held, on the structure from r²SCAN", "program": "dft", "known_error": "In our tests of HSE06 on 19 crystals without moments, the electronic permittivity was typically 2% from the measured one, and at worst 35% too low."}, "notes": ["The indices and the reflectance, at normal incidence, hold well below the gap and above the vibrations, and the polarisability is by Clausius and Mossotti's relation. A single permittivity is a mean over directions, and the single index and the reflectance follow from the mean electronic permittivity. The principal indices are listed lowest first, and the birefringence is their spread.", "Tensors have x along a and y in the plane of a and b, and a Born tensor is that of the atom at its site's listed position, with a row for each direction of the field. An element's sites are numbered in the structure's order.", "The structure's stability wasn't tested in HSE06.", "The values leave out spin–orbit coupling.", "The remaining notes are on the crystal's structure and ground state.", "With spin–orbit coupling a gap in r²SCAN is usually too narrow, so it needn't be nearer the real one than the gap without."], "structure": {"cell": {"a": 12.84, "b": 5.606, "c": 10.297, "beta": 114.69}, "sites": [["Bi", "4a", 0, 0.0352, 0], ["Bi", "4a", 0.2248, 0.4554, 0.5849], ["Te", "4a", 0.0027, 0.4919, 0.239], ["Te", "4a", 0.2727, 0.0803, 0.8569], ["O", "4a", 0.0747, 0.2796, 0.4003], ["O", "4a", 0.1034, 0.2648, 0.8593], ["O", "4a", 0.1056, 0.3786, 0.16], ["O", "4a", 0.1845, 0.101, 0.6517], ["O", "4a", 0.3165, 0.3961, 0.8394], ["O", "4a", 0.3933, 0.0912, 0.3226], ["O", "4a", 0.4032, 0.2546, 0.626], ["O", "4a", 0.4291, 0.2161, 0.0873]], "relaxed_in": "r²SCAN", "starting_structure": "a calculated one from the Materials Project"}, "values": {"electronic_permittivity": 4.99, "refractive_index": 2.23, "principal_refractive_indices": [2.177, 2.205, 2.318], "birefringence": 0.141, "reflectance_below_the_gap": 0.146, "electronic_polarisability_Å3_per_formula_unit": 11.5, "electronic_permittivity_tensor": [[5.25, 0, 0.22], [0, 4.74, 0], [0.22, 0, 4.98]], "born_charges_e": [{"site": "Bi1", "mean": 5.18, "tensor": [[5.27, -0.01, 0.19], [0.04, 5.98, 0.28], [0.31, 0.26, 4.31]]}, {"site": "Bi2", "mean": 4.54, "tensor": [[5.09, -0.76, 0.45], [-0.8, 3.73, -0.43], [0.31, -0.65, 4.8]]}, {"site": "Te1", "mean": 5.84, "tensor": [[5.6, -0.42, -0.31], [0.1, 5.09, -0.48], [0, -0.32, 6.85]]}, {"site": "Te2", "mean": 4.63, "tensor": [[5.52, -1.31, 0.81], [-1.5, 3.61, 0.03], [0.53, 0.28, 4.77]]}, {"site": "O1", "mean": -2.45, "tensor": [[-1.92, -0.66, -0.24], [-0.64, -2.36, 0.54], [-0.45, 0.6, -3.06]]}, {"site": "O2", "mean": -2.71, "tensor": [[-3.14, 0.78, -0.33], [0.33, -2.48, 0.31], [-0.11, 0.23, -2.51]]}, {"site": "O3", "mean": -2.6, "tensor": [[-3.54, -0.28, 0.8], [-0.68, -2.25, -0.26], [0.61, -0.47, -1.99]]}, {"site": "O4", "mean": -2.44, "tensor": [[-1.94, -0.44, -1.18], [-0.55, -1.99, -0.02], [-0.52, 0.38, -3.4]]}, {"site": "O5", "mean": -2.31, "tensor": [[-1.95, -0.49, -0.69], [-0.58, -2.07, 0.04], [-0.62, -0.29, -2.9]]}, {"site": "O6", "mean": -2.59, "tensor": [[-4.01, -0.43, 0.84], [-1.17, -2.04, -0.01], [0.35, -0.36, -1.73]]}, {"site": "O7", "mean": -2.56, "tensor": [[-3.01, 0.46, -0.12], [0.28, -2.54, 0.81], [0.05, 0.65, -2.14]]}, {"site": "O8", "mean": -2.55, "tensor": [[-1.96, -0.49, -0.23], [-0.37, -2.69, 1.03], [-0.46, 0.63, -3.0]]}]}, "ground_state": {"method": "r²SCAN", "program": "dft", "energy_above_hull_meV_per_atom": 0, "magnetic_order": "none"}, "notes_on_the_results": {"notes": ["The remaining notes are on the crystal's structure and ground state.", "Without spin–orbit coupling, a wide gap in r²SCAN of an oxide of Bi is typically within about 10% of the measured edge of absorption."]}, "run_times": {"this_property": ["HSE06 single point (24 atoms, 12 k-points): 32 s on 16 vCPUs (AMD EPYC).", "HSE06 DFPT permittivity and Born charges with their ground state (24 atoms, 12 k-points, further k-points of its own for the field's response): 2.2 min on 16 vCPUs (AMD EPYC).", "Together these used 43 vCPU-minutes."]}}